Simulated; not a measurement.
{"formula": "VOF", "space_group": "Pnma", "property": "band gap", "method": {"name": "HSE06, without phonons or spin–orbit coupling", "program": "dft", "known_error": "In our tests on seven magnetic oxides of Ti or V, HSE06's gap was 0.9 to 2.2 eV wider than the measured one."}, "notes": ["Excitations within a partly filled d shell can absorb light far below this gap.", "The remaining notes are on the crystal's structure and ground state.", "r²SCAN+U can choose the wrong magnetic order, or give one to a crystal that really has none."], "structure": {"cell": {"a": 7.094, "b": 3.247, "c": 5.157}, "sites": [["V", "4c", 0.1557, 0.25, 0.1347], ["O", "4c", 0.3738, 0.25, 0.3978], ["F", "4c", 0.3861, 0.25, 0.884]], "relaxed_in": "r²SCAN+U (U = 1 eV on V)", "starting_structure": "a calculated one from the Materials Project"}, "values": {"band_gap_eV": 3.05, "gap_type": "direct", "valence_top_at": "Γ", "conduction_bottom_at": "Γ", "least_direct_gap_eV": 3.05, "sizes_of_the_largest_moments_within_atomic_spheres_μB": {"V": 1.6}}, "ground_state": {"method": "r²SCAN+U", "program": "dft", "energy_above_hull_meV_per_atom": 31, "band_gap_eV": 1.46, "magnetic_order": "ferromagnetic"}, "notes_on_the_results": {"notes": ["Both edges belong to the majority spin.", "The remaining notes are on the crystal's structure and ground state.", "The crystal lies 31 meV per atom above another structure of this formula, one from our own calculations in space group Pmn2_1.", "The gap depends on the magnetic order: on the k-points of the final runs in r²SCAN+U, an order with opposed spins at +6.7 meV per V has a gap about 0.5 eV wider than the given order's."]}, "run_times": {"this_property": ["HSE06 single point with band energies (12 atoms, 72 k-points, bands at 6 k-points, spin-polarised): 26 s on 16 vCPUs (Intel Xeon)."]}}